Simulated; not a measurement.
{"formula": "SrCaAs2", "space_group": "P-62m", "property": "Seebeck coefficient against doping and temperature", "of": {"carriers": "electrons"}, "method": {"name": "Boltzmann equation at a constant relaxation time, on HSE06's bands with spin–orbit coupling, as our own script fitted them to its levels and r²SCAN's", "program": "The DFT code and BoltzTraP2 26.3.1", "known_error": "In our tests on 16 doped crystals with gaps under 1 eV in r²SCAN, it missed 66 measured coefficients by 20 μV/K in the median, and nine in ten by under 70."}, "notes": ["BoltzTraP2 interpolated the bands from 386 k-points that symmetry leaves distinct, and misses further points near the edges by about 1 meV.", "Each mass is that of one parabolic band with as many electrons and the same conductivity or Seebeck coefficient. Those are of the electrons alone, and count the undoped crystal's own among them.", "While one sign of carrier conducts, the coefficient depends on how the relaxation time changes with energy, and not on its length. The second set of values has scattering in proportion to the density of states, which in doped crystals missed measurements by more, nearly always falling short, and sometimes had the wrong sign.", "The highest power factor is sought among the dopings of 10¹⁷ to 10²¹ per cm³ that give the coefficient the carriers' own sign, and leave the Fermi level within 0.5 eV of the gap.", "Doping only moves the Fermi level in the static crystal's bands, which is crude at 10²¹ per cm³. Phonon drag and polarons are left out, and whether the crystal can be so doped or so heated isn't calculated."], "caution": "Some of these results are doubtful; see the notes after them.", "values": {"net_doping_per_cm3": [1e+18, 1e+19, 1e+20, 1e+21], "seebeck_coefficient_microvolt_per_K": {"300 K": [-582, -385, -198, -32], "600 K": [-601, -448, -250, -63], "900 K": [-303, -433, -281, -89]}, "seebeck_coefficient_with_scattering_by_density_of_states_microvolt_per_K": {"300 K": [-493, -303, -160, -22], "600 K": [-444, -420, -234, -57], "900 K": [-8, -329, -267, -80]}, "seebeck_coefficient_by_axis_microvolt_per_K": {"a": {"300 K": [-511, -316, -147, -29], "600 K": [-52, -404, -223, -46], "900 K": [386, 79, -250, -78]}, "c": {"300 K": [-584, -388, -199, -32], "600 K": [-624, -449, -251, -63], "900 K": [-430, -455, -282, -89]}}, "conductivity_over_relaxation_time_1e18_per_ohm_m_s": {"300 K": [0.11, 1.1, 11, 95], "600 K": [0.12, 1.1, 11, 94], "900 K": [0.51, 1.2, 10, 92]}, "conductivity_over_relaxation_time_by_axis_1e18_per_ohm_m_s": {"a": {"300 K": [0.0061, 0.059, 0.44, 2.8], "600 K": [0.0069, 0.038, 0.35, 2.5], "900 K": [0.12, 0.071, 0.31, 2.4]}, "c": {"300 K": [0.32, 3.2, 32, 280], "600 K": [0.34, 3.1, 31, 280], "900 K": [1.3, 3.3, 30, 270]}}, "undoped_seebeck_coefficient_microvolt_per_K": {"300 K": -478, "600 K": -318, "900 K": -251}, "undoped_seebeck_coefficient_with_scattering_by_density_of_states_microvolt_per_K": {"300 K": 415, "600 K": 178, "900 K": 49}, "undoped_seebeck_coefficient_by_axis_microvolt_per_K": {"a": {"300 K": 829, "600 K": 511, "900 K": 398}, "c": {"300 K": -834, "600 K": -522, "900 K": -402}}, "undoped_conductivity_over_relaxation_time_1e18_per_ohm_m_s": {"300 K": 5.5e-05, "600 K": 0.041, "900 K": 0.47}, "undoped_conductivity_over_relaxation_time_by_axis_1e18_per_ohm_m_s": {"a": {"300 K": 1.8e-05, "600 K": 0.012, "900 K": 0.13}, "c": {"300 K": 0.00013, "600 K": 0.1, "900 K": 1.2}}, "undoped_carriers_of_each_sign_per_cm3": {"300 K": 330000000000000.0, "600 K": 2.6e+17, "900 K": 3.2e+18}, "fermi_level_above_the_conduction_band_bottom_eV": {"300 K": [-0.1, -0.03, 0.04, 0.23], "600 K": [-0.25, -0.14, -0.01, 0.23], "900 K": [-0.33, -0.25, -0.07, 0.22]}, "conductivity_mass_in_electron_masses": {"300 K": [0.25, 0.25, 0.25, 0.3], "600 K": [0.26, 0.27, 0.27, 0.3], "900 K": [0.28, 0.28, 0.28, 0.31]}, "seebeck_mass_in_electron_masses": {"300 K": [2.0, 2.0, 2.0, 1.1], "600 K": [1.6, 1.6, 1.6, 1.1], "900 K": [1.4, 1.4, 1.4, 1.0]}, "highest_power_factor_over_relaxation_time_1e10_W_per_m_K2_s": {"300 K": 45, "600 K": 76, "900 K": 100}, "doping_at_that_power_factor_per_cm3": {"300 K": 2e+20, "600 K": 2e+20, "900 K": 3e+20}, "seebeck_coefficient_at_that_power_factor_microvolt_per_K": {"300 K": -164, "600 K": -177, "900 K": -176}, "gap_of_these_bands_eV": 0.57}, "structure": {"cell": {"a": 8.027, "c": 6.083}, "sites": [["Sr", "3f", 0.3544, 0, 0], ["Ca", "3g", 0.6856, 0, 0.5], ["As", "2e", 0, 0, 0.2118], ["As", "4h", "1/3", "2/3", 0.2946]], "relaxed_in": "r²SCAN+rVV10", "starting_structure": "a calculated one, made by putting other elements into a structure from the Materials Project or the Crystallography Open Database and relaxing it with the learned potential PET-OMat"}, "ground_state": {"method": "r²SCAN+rVV10", "program": "dft", "energy_above_hull_meV_per_atom": 9, "magnetic_order": "none"}, "notes_on_the_results": {"notes": ["The bands are r²SCAN's, corrected by a fit to HSE06's own levels at 34 k-points. Near the edges the fit misses a point that is left out of it by about 4 meV, on average.", "The bands have a gap of 0.57 eV, against a gap of 0.27 eV in r²SCAN with spin–orbit coupling. HSE06 was made self-consistent on a thin k-mesh, which can widen a narrow gap by about 0.05 eV.", "Within 0.3 eV of their bottom, the conduction bands have minima at A (one valley, shared by 2 bands). Valleys with a barrier of under 15 meV between them count as one.", "The undoped crystal's own electrons and holes change the coefficient by 10 μV/K or more up to 10¹⁸ per cm³ at 600 K and up to 10¹⁹ at 900 K, and the second set's often at heavier doping and lower temperature too. Those values hang on the gap, and on giving electrons and holes the same relaxation time.", "The undoped values hang on the gap, and the coefficient above all on the assumption that electrons and holes have the same relaxation time. At 300, 600 and 900 K the two sets disagree even in its sign, so the bands alone don't settle it. At 300 K they hold only for a perfect crystal, since a real one's defects can outnumber so few carriers. At 300 K the coefficient can be tens of μV/K off, since the sums count no state over 18 kT from the Fermi level.", "The values without an axis are for grains of all orientations side by side. It can conduct under 5% as well in the plane of a and b as it does at best, so the coefficient there is of little use, and a few carriers of the other sign can set it.", "The remaining notes are on the crystal's structure and ground state.", "The crystal lies 9 meV per atom above another structure of this formula, one from our own calculations in space group P6_3/mmc.", "In r²SCAN+rVV10, a gap as narrow as this crystal's is often half the real one, or less."]}, "run_times": {"this_property": ["r²SCAN single point, 2 runs (12 atoms): 14 s (36 k-points) and 25 s (150 k-points) on 4 vCPUs (AMD EPYC).", "r²SCAN single point with band energies (12 atoms, 80 k-points, bands at 64 k-points): 14 s on 16 vCPUs (AMD EPYC).", "r²SCAN single point with band energies, 2 runs (12 atoms, 80 k-points): 29 s (bands at 22 k-points) and 29 s (bands at 21 k-points) on 4 vCPUs (AMD EPYC).", "r²SCAN+SOC single point with band energies, 8 runs (12 atoms, 80 k-points): from 17 s (bands at 4 k-points) to 66 s (bands at 96 k-points) on 16 vCPUs, summing to 6.2 min.", "Gaussian-process model of a hybrid's correction to the bands, 3 runs: 2 to 3 s each on 4 vCPUs (AMD EPYC), summing to 8 s.", "HSE06+SOC single point with band energies, 2 runs (12 atoms, 12 k-points, light settings): 7.0 min (bands at 12 k-points) and 7.7 min (bands at 18 k-points) on 16 vCPUs (AMD EPYC).", "BoltzTraP2, band interpolation and Boltzmann transport (12 atoms, 16 bands, 386 irreducible k-points): 13 s on 4 vCPUs (AMD EPYC).", "BoltzTraP2, band interpolation and search for valleys (12 atoms, 16 bands, 386 irreducible k-points): 11 s on 4 vCPUs (AMD EPYC).", "Together these used 5.8 vCPU-hours."]}}